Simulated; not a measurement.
{"formula": "Ca3Ga2Si4", "space_group": "C2/m", "property": "orbital make-up of the electronic states", "method": {"name": "r²SCAN, with Löwdin's projections of the states", "program": "our DFT code", "known_error": "In our tests on 61 crystals, our DFT code and VASP agreed within 0.05 eV on a centre and 1 point on a share nine times in ten, but another choice of orbitals often changes a share by 10 to 60% of itself, and typically moves a centre by 0.1 eV, or by 0.3 for an early metal's d and 0.7 for a metal's p."}, "notes": ["Our DFT code projects the states on free atoms' orbitals, made orthogonal by Löwdin's method, and our own script averages over energy, so counts and shares are approximate.", "A shell's centre is the mean energy of the middle 80% of its filled states, over all its element's atoms, and its marks are the means around their 10% and 90% points. Its count includes its share of the bonds, so a formally empty shell has one too.", "Energies are from the Fermi level, and states are counted down to −17 eV. A shell may have gaps between its marks, so its centre is a mean and needn't be a level. Weight in a distant band can pull a mark far out, and the centre too.", "Densities of states are of both spins, and are converged to about 5%, except beside narrow peaks and in dips. Those at the Fermi level are averaged over about 0.1 eV, so beside a steep edge they take in its tail.", "The rest of the states lies in shells that aren't named, such as most elements' outer s, or in no orbital, as between the atoms. Most metals' empty p shells aren't projected on, so their neighbours' counts and shares take in part of that weight.", "The empty d shell of Ca is projected on for the shares, and not for the counts.", "The d shell of Ca is wide enough to take in part of the neighbours' states, so its weight at the Fermi level can be too high."], "values": {"filled_shells": {"Ga 4s": {"electrons_per_atom": 1.1, "centre_eV": -8.06, "lower_mark_eV": -11.0, "upper_mark_eV": -3.7}, "Ga 4p": {"electrons_per_atom": 2.7, "centre_eV": -3.68, "lower_mark_eV": -9.0, "upper_mark_eV": -0.9}, "Si 3p": {"electrons_per_atom": 3.3, "centre_eV": -3.82, "lower_mark_eV": -8.1, "upper_mark_eV": -1.3}}, "states_at_the_fermi_level_per_eV_per_atom": 0.33, "mean_states_per_eV_per_atom_in_ranges_from_the_fermi_level": {"−1.5 to 0 eV": 0.26, "−0.3 to 0 eV": 0.31, "0 to 0.3 eV": 0.39, "0 to 1.5 eV": 0.44}, "shares_at_the_fermi_level_percent": {"Ca 3d": 41, "Si 3p": 23, "Ga 4p": 16, "Ga 4s": 3, "the rest": 16}, "states_at_the_fermi_level_per_eV_per_atom_of_its_element": {"Ca 3d": 0.42, "Ga 4s": 0.041, "Ga 4p": 0.25, "Si 3p": 0.17}}, "structure": {"cell": {"a": 11.205, "b": 4.118, "c": 8.247, "beta": 96.74}, "sites": [["Ca", "2a", 0, 0, 0], ["Ca", "4i", 0.3327, 0, 0.3298], ["Ga", "4i", 0.3967, 0, 0.729], ["Si", "4i", 0.0645, 0, 0.3988], ["Si", "4i", 0.2769, 0, 0.9477]], "relaxed_in": "r²SCAN", "starting_structure": "a calculated one from the Alexandria database"}, "ground_state": {"method": "r²SCAN", "program": "our DFT code", "energy_above_hull_meV_per_atom": 30, "magnetic_order": "none"}, "notes_on_the_results": {"notes": ["Within 1.5 eV of the Fermi level the density of states, per eV and atom and averaged over about 0.1 eV, is highest (0.51) at +1.25 eV. Within 1.5 eV of the Fermi level it is lowest (0.18) at −1.25 eV."]}, "run_times": {"this_property": ["Our DFT code, r²SCAN single point with density of states, 2 runs (9 atoms, 405 k-points, 2,312-point k-mesh for the density of states): 32 to 39 s each on 16 vCPUs (AMD EPYC).", "Of these, the runs added for the analysis of the shells (methods run: r²SCAN) used 10 vCPU-minutes.", "Of these, the runs added for the analysis of the Fermi level (methods run: r²SCAN) used 8.5 vCPU-minutes.", "A calculation may also rest on runs that weren't added for it."]}}